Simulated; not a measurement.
{"formula": "LaNi2Ga2", "space_group": "P4/nmm", "property": "relaxed structure and formation energy", "method": {"name": "r²SCAN", "program": "dft", "known_error": "On alloys and other crystals with few anions or none in our tests, it missed measured formation enthalpies by 0.05 eV per atom and volumes by 1.5% on average. Its competing phases and elements may have used any of our builds. Put on one zero, their energies agreed within 0.13 meV per atom in nine of ten, but about one magnetic run in fifty ended in another state."}, "notes": ["A learned potential took the relaxation's first steps, and DFT finished it. No distortion of lower symmetry was looked for, except any that an order of spins or orbitals brings, so the crystal may be unstable against one.", "The hull is built from a list of measured and predicted phases of these elements, in the same method. Most of those were relaxed by a learned potential and then loosely by DFT, which in a few left the potential's cell as it was.", "In our tests the cohesive energies of 22 transition metals missed by 0.4 eV per atom on average, and a compound carries its elements' errors in proportion.", "The states at the Fermi level are averaged over about 0.1 eV.", "A label such as Ni1 counts that element's sites, in the structure's order.", "The formation energy is relative to double hcp La, ferromagnetic fcc Ni and α-Ga.", "Our list of phases has no other structure of this formula, so none was compared."], "caution": "Some of these results are doubtful; see the notes after them.", "values": {"formation_energy_eV_per_atom": -0.566, "energy_above_hull_meV_per_atom": 9, "cohesive_energy_eV_per_atom": 4.35, "band_gap_eV": 0.0, "states_at_fermi_level_per_eV_per_atom": 0.69, "unenhanced_sommerfeld_coefficient_mJ_per_K2_per_mol_of_atoms": 1.62, "density_g_per_cm3": 7.58, "volume_Å3_per_atom": 17.33, "magnetic_order": "none", "dimensions_of_bonding": 3, "is_polar": false, "nearest_neighbours_Å": {"Ni–Ga": 2.41, "La–Ni": 3.16}, "neighbours": {"La": "8 Ni (4 at 3.16 and 4 at 3.25 Å) and 9 Ga (4 at 3.24, 4 at 3.25 and 1 at 3.46 Å)", "Ni1": "4 Ga at 2.41 Å, 4 Ni at 3.01 Å and 4 La at 3.16 Å", "Ni2": "5 Ga (1 at 2.43 and 4 at 2.46 Å) and 4 La at 3.25 Å", "Ga1": "4 Ni at 2.46 Å, 4 Ga at 3.01 Å and 4 La at 3.25 Å", "Ga2": "5 Ni (4 at 2.41 and 1 at 2.43 Å) and 5 La (4 at 3.24 and 1 at 3.46 Å)"}, "lowest_mixture_of_other_formulas": [{"formula": "LaNiGa2", "space_group": "Cmmm", "share_of_atoms": 0.4, "formation_energy_eV_per_atom": -0.672, "structure_is_from": "the Materials Project"}, {"formula": "LaNi2Ga3", "space_group": "Cmcm", "share_of_atoms": 0.3, "formation_energy_eV_per_atom": -0.612, "structure_is_by_analogy": true}, {"formula": "LaNi4Ga", "space_group": "Cmmm", "share_of_atoms": 0.3, "formation_energy_eV_per_atom": -0.408, "structure_is_by_analogy": true}], "energy_above_that_mixture_meV_per_atom": 9}, "structure": {"origin_choice": 2, "cell": {"a": 4.254, "c": 9.577}, "sites": [["La", "2c", 0.25, 0.25, 0.2439], ["Ni", "2a", 0.75, 0.25, 0], ["Ni", "2c", 0.25, 0.25, 0.6285], ["Ga", "2b", 0.75, 0.25, 0.5], ["Ga", "2c", 0.25, 0.25, 0.8824]], "relaxed_in": "r²SCAN", "before_relaxation": {"source": "a calculated one from the Open Quantum Materials Database", "space_group": "P4/nmm", "origin_choice": 2, "cell": {"a": 4.286, "c": 9.587}, "sites": [["La", "2c", 0.25, 0.25, 0.2442], ["Ni", "2a", 0.75, 0.25, 0], ["Ni", "2c", 0.25, 0.25, 0.6285], ["Ga", "2b", 0.75, 0.25, 0.5], ["Ga", "2c", 0.25, 0.25, 0.8815]]}}, "notes_on_the_results": {"notes": ["In a separate calculation of its elastic constants at 0 K, a strain lowered the structure's energy, so it came out mechanically unstable. These values are for it undistorted.", "The relaxed crystal is itself among the listed phases, one built by analogy with a form of LaPd₂Ga₂.", "No lower state came from starting with parallel or opposed spins."]}, "run_times": {"relaxation_and_ground_state": ["The learned potential PET-OMat, first guess at the structure, which DFT may not use (10 atoms): 7 s on 4 vCPUs (Intel Xeon).", "r²SCAN single point, 15 runs: from 9 s (10 atoms, 192 k-points, light settings) to 44 s (20 atoms, 98 k-points, spin-polarised, light settings) on 4 vCPUs (AMD EPYC), summing to 5.2 min.", "r²SCAN single point, 2 runs (20 atoms, spin-polarised, light settings): 15 s (100 k-points) and 19 s (96 k-points) on 16 vCPUs (AMD EPYC).", "r²SCAN relaxation (10 atoms, 216 k-points, 4 steps): 18 s on 4 vCPUs (AMD EPYC).", "r²SCAN relaxation (10 atoms, 512 k-points, 4 steps): 14 s on 16 vCPUs (AMD EPYC).", "r²SCAN single point with band energies (10 atoms, 256 k-points, bands at 144 k-points): 11 s on 16 vCPUs (AMD EPYC).", "Together these used 38 vCPU-minutes."]}}